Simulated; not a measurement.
{"formula": "Hf2Ir2Al", "space_group": "Immm", "property": "optical response and colour of a metal", "method": {"name": "r²SCAN", "program": "dft", "known_error": "In our tests on 21 metals, its reflectance near 633 nm missed the measured one by 4 percentage points in the median, but by 19 to 28 in copper, TiN and AuAl₂, and in an earlier test by 38 in VN."}, "notes": ["The spectrum is that of independent particles, without local fields or spin–orbit coupling. The free electrons' damping isn't calculated, but taken as 0.1 eV. The transitions between bands are smeared by 0.1 eV, and their lifetimes, which would smooth peaks and dips, are left out.", "A reflectance is a flat surface's at normal incidence, and the colour is that of its mirror reflection in daylight. They and ε are means over polarisations. The film is free-standing and has that mean ε, and the sunlight is AM1.5G. The sphere is far smaller than the wavelength, and a value for a range is a mean over photon energy. The dip is the lowest clear local minimum from 390 to 750 nm, and its place is only rough.", "The lowest plasmon is taken as the first energy at which ε₁ rises through zero with an ε₂ under 2, or under 5 if that zero is sharp. The strongest peak of energy loss can lie far higher. Over 8 eV ε₁ often grazes zero, so the plasmon can be many eV wide, and another zero could have counted. Its energy hasn't been tested against measurement."], "values": {"unscreened_plasma_energy_of_free_electrons_eV": 4.46, "least_unscreened_plasma_energy_over_polarisations_eV": 3.13, "polarisation_of_plasmon_and_onset": "along a", "lowest_plasmon_eV": 18.42, "interband_onset_eV": null, "reflectance_percent": {"450 nm": 40, "550 nm": 39, "633 nm": 53, "650 nm": 54}, "permittivity_at_633_nm": {"ε1": -1.9, "ε2": 13}, "dip_in_reflectance": {"wavelength_nm": 520, "reflectance_percent": 35}, "interband_ε2": {"0.5 eV": 42, "0.75 eV": 47, "1 eV": 33, "1.25 eV": 23, "1.5 eV": 19, "2 eV": 12, "3 eV": 13, "5 eV": 11}, "plasmonic_quality_−ε1/ε2_at_633_nm": 0.15, "colour_CIELAB": {"L*": 71, "a*": 12, "b*": 3, "C*": 12}, "sunlight_absorbed_by_an_opaque_piece_percent": 45, "daylight_through_a_10_nm_film_percent": 41, "width_of_hyperbolic_range_eV": 0.0, "absorption_of_a_small_sphere_in_water_um2_per_um3": {"400 to 700 nm": 16, "700 to 1350 nm": 5.7}, "mean_interband_ε2_from_800_to_2500_nm": 33}, "structure": {"cell": {"a": 4.116, "b": 5.555, "c": 7.748}, "sites": [["Hf", "4i", 0, 0, 0.3012], ["Ir", "4g", 0, 0.2613, 0], ["Al", "2b", 0, 0.5, 0.5]], "relaxed_in": "r²SCAN", "starting_structure": "a calculated one from the Alexandria database"}, "ground_state": {"method": "r²SCAN", "program": "dft", "energy_above_hull_meV_per_atom": 80, "magnetic_order": "none"}, "notes_on_the_results": {"notes": ["The free electrons' plasma energy is 4.46 eV (5.7 along a, 3.1 along b and 4.2 along c). The plasmon is given for light polarised along a, where the crystal conducts best. That polarisation's ε₁ first rises through zero at 2.33 eV, but with an ε₂ of 6.9 that is too damped to count as a plasmon. The lowest zero that is sharp, or has little loss, is the plasmon at 18.42 eV.", "Up to 8 eV, the mean ε₂ of the transitions between bands has a local peak of 14 at 3.7 eV. For light polarised along a, the ε₂ of the transitions between bands is already over 1 at 0.3 eV, the lowest energy that is looked at, so no onset is given. A clear window, in which it stays under 1 just above the plasmon, is looked for only where the plasmon lies under 5 eV.", "At 633 nm, by axis, ε is −6.5 + 11i along a, 5.7 + 15i along b and −4.9 + 11i along c. Depending on the polarisation, it reflects 59% along a, 45% along b and 55% along c, a contrast of 15 points by the unrounded values.", "Between 0.5 and 5 eV, a small sphere of it in water absorbs with its most prominent peak at 2.20 eV, where its cross-section for each volume is 22 μm² per μm³ and ε is −2.3 + 7.3i for the polarisation that absorbs most. By 5 eV that cross-section has risen further, to 41. The sphere's plasmon needs ε₁ near −3.5 and a small ε₂.", "From 1.02 eV to 2.32 eV, ε₁ is negative for one polarisation and positive for another, and that is the widest of several such stretches. But to count as hyperbolic it has to be larger in size than ε₂ in both, and no such range is 0.05 eV wide. Within that stretch it comes nearest at 2.13 eV, where ε is −3.7 + 8.0i along a, 6.0 + 13i along b and −1.4 + 8.9i along c."]}, "run_times": {"this_property": ["r²SCAN single point with independent-particle optics (5 atoms, 768 k-points, 384-point k-mesh for the optics, 93 bands, k·p interpolation between the k-points): 60 s on 4 vCPUs (AMD EPYC)."]}}